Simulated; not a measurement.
{"formula": "C12H14N2O5", "space_group": "P-1", "property": "refractive index and optical absorption", "method": {"name": "r²SCAN+rVV10 by independent particles, moved to HSE06's gap, without excitons, local fields, phonons or spin–orbit coupling", "program": "dft", "known_error": "In our tests on three crystals of molecules or rare-gas atoms the refractive index was 6 to 9% too high, partly because their relaxed cells are denser than the measured ones."}, "notes": ["Local fields, which are strong in a molecule or a molecular ion, would lower the index most along its bonds, and can halve the birefringence, though they hardly changed a carbonate's.", "The onsets rest on HSE06's gap, which is too narrow in such crystals, and leave out excitons, which lower a real edge and so take back much of that error, or reverse it. In our two tests, that gap lay 0.3 and 0.4 eV above the measured edge of absorption.", "Coordinates of k are in the reciprocal axes of the conventional cell.", "The remaining notes are on the crystal's structure and ground state.", "In a crystal of molecules, the gap in r²SCAN+rVV10 was typically 35 to 45% narrower than by G₀W₀ in our tests."], "values": {"refractive_index_at_long_wavelengths": 1.72, "electronic_permittivity": 2.97, "refractive_index_at_589_nm": 1.77, "refractive_index_at_589_nm_by_polarisation": {"nearly perpendicular to the bc plane": 1.53, "at 42° from b": 1.82, "at 38° from c": 1.93}, "birefringence_at_long_wavelengths": 0.345, "birefringence_at_589_nm": 0.402, "abbe_number": 21, "onset_of_direct_absorption_at_1_per_μm_eV": 3.73, "onset_above_band_gap_eV": 0.18, "onset_of_direct_absorption_at_10_per_μm_eV": 3.94, "direct_absorption_at_589_nm_per_μm": 0, "efficiency_of_an_ideal_solar_cell_0.5_μm_thick_by_direct_absorption_percent": 0.5}, "structure": {"cell": {"a": 6.389, "b": 6.858, "c": 13.815, "alpha": 93.97, "beta": 97.62, "gamma": 103.51}, "sites": [["C", "2i", 0.0042, 0.2643, 0.1253], ["C", "2i", 0.1299, 0.1977, 0.2131], ["C", "2i", 0.1548, 0.3287, 0.0501], ["C", "2i", 0.2168, 0.0203, 0.1811], ["C", "2i", 0.2356, 0.4303, 0.4766], ["C", "2i", 0.2519, 0.3262, 0.5584], ["C", "2i", 0.261, 0.6373, 0.4909], ["C", "2i", 0.2928, 0.4278, 0.6526], ["C", "2i", 0.2998, 0.7423, 0.5837], ["C", "2i", 0.307, 0.1959, 0.035], ["C", "2i", 0.3149, 0.636, 0.6649], ["C", "2i", 0.3157, 0.3094, 0.7385], ["H", "2i", 0.0254, 0.1522, 0.2681], ["H", "2i", 0.0643, 0.6112, 0.8521], ["H", "2i", 0.0642, 0.3356, 0.9779], ["H", "2i", 0.1334, 0.8604, 0.9073], ["H", "2i", 0.083, 0.8841, 0.1628], ["H", "2i", 0.205, 0.3537, 0.4032], ["H", "2i", 0.2327, 0.1648, 0.5494], ["H", "2i", 0.2653, 0.3233, 0.2467], ["H", "2i", 0.2591, 0.4807, 0.0721], ["H", "2i", 0.3173, 0.9032, 0.5934], ["H", "2i", 0.3321, 0.9871, 0.2393], ["H", "2i", 0.3439, 0.7149, 0.7379], ["H", "2i", 0.3643, 0.3328, 0.8807], ["H", "2i", 0.4295, 0.9691, 0.0797], ["O", "2i", 0.2109, 0.6532, 0.3233], ["O", "2i", 0.2528, 0.9291, 0.4178], ["O", "2i", 0.3111, 0.1301, 0.7292], ["O", "2i", 0.3432, 0.4189, 0.8237], ["O", "2i", 0.4146, 0.2146, 0.9645], ["N", "2i", 0.241, 0.7476, 0.4046], ["N", "2i", 0.3286, 0.0589, 0.0961]], "relaxed_in": "r²SCAN+rVV10", "starting_structure": "a measured one from the Crystallography Open Database"}, "ground_state": {"method": "r²SCAN+rVV10", "program": "dft", "energy_above_hull_meV_per_atom": 256, "magnetic_order": "none"}, "notes_on_the_results": {"notes": ["Every transition is moved up by 1.05 eV, which makes the least direct gap 3.63 eV, as in HSE06. The band gap in HSE06 is 3.56 eV, and without phonons nothing is absorbed between the two.", "The transition across r²SCAN+rVV10's least direct gap, at a point near k = (0.11, 0.26, 0.31), is forbidden or nearly so: its Kane energy 2|p|²/m is under 0.01 eV. The first transition at that point whose mean Kane energy is 1 eV or more lies 2.57 eV higher.", "Some polarisation reaches 1 per μm at 3.66 eV, and at 4.10 eV all of them do, a spread of 0.44 eV. The first polarisation lies at 21° from c and the last at 11° from a, 85° apart.", "Up to 11 eV, the mean ε₂, smoothed by 0.1 eV, has peaks of 2.5 at 4.5 eV, 3.0 at 6.8 eV, 1.1 at 8.6 eV and 1.0 at 9.3 eV.", "The remaining notes are on the crystal's structure and ground state.", "Its volume ends 7% smaller than in the measured structure from which it began. The calculation leaves out thermal and zero-point expansion."]}, "run_times": {"this_property": ["HSE06 single point with band energies (66 atoms, 18 k-points, bands at 7 k-points): 31 s on 32 vCPUs (Intel Xeon).", "r²SCAN+rVV10 single point with independent-particle optics (66 atoms, 32 k-points, 16-point k-mesh for the optics, 251 bands, k·p interpolation between the k-points): 71 s on 16 vCPUs (Intel Xeon).", "r²SCAN+rVV10 single point with independent-particle optics (66 atoms, 32 k-points, 1 k-point for the optics, 90 empty bands): 53 s on 16 vCPUs (Intel Xeon).", "Together these used 50 vCPU-minutes."]}}